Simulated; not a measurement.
{"formula": "LaF3", "space_group": "Pmmn", "property": "Seebeck coefficient against doping and temperature", "of": {"carriers": "holes"}, "method": {"name": "Boltzmann equation at a constant relaxation time, on r²SCAN's bands with spin–orbit coupling", "program": "The DFT code and BoltzTraP2 26.3.1", "known_error": "In our only tests with gaps over 1 eV in r²SCAN, on three oxides and TiCoSb, whose gaps reach 2.2 eV, it fell short of all 14 measured coefficients, typically by a third."}, "notes": ["BoltzTraP2 interpolated the bands from 110 k-points that symmetry leaves distinct, and misses further points near the edges by about 2 meV.", "Each mass is that of one parabolic band with as many holes and the same conductivity or Seebeck coefficient.", "The values without an axis are for grains of all orientations side by side.", "While one sign of carrier conducts, the coefficient depends on how the relaxation time changes with energy, and not on its length. The second set of values has scattering in proportion to the density of states, which in doped crystals missed measurements by more, nearly always falling short, and sometimes had the wrong sign.", "Doping only moves the Fermi level in the static crystal's bands, which is crude at 10²¹ per cm³. Phonon drag and polarons are left out, and whether the crystal can be so doped or so heated isn't calculated.", "The remaining notes are on the crystal's structure and ground state.", "The gap of a halide in r²SCAN is typically 25 to 35% too narrow, by our tests."], "caution": "Some of these results are doubtful; see the notes after them.", "values": {"net_doping_per_cm3": [1e+18, 1e+19, 1e+20, 1e+21], "seebeck_coefficient_microvolt_per_K": {"300 K": [693, 495, 301, 137], "600 K": [804, 606, 409, 222], "900 K": [868, 670, 472, 279]}, "seebeck_coefficient_with_scattering_by_density_of_states_microvolt_per_K": {"300 K": [618, 420, 229, 79], "600 K": [725, 527, 331, 148], "900 K": [788, 590, 392, 200]}, "seebeck_coefficient_by_axis_microvolt_per_K": {"a": {"300 K": [721, 523, 329, 159], "600 K": [838, 639, 442, 253], "900 K": [898, 700, 502, 308]}, "b": {"300 K": [740, 542, 346, 163], "600 K": [833, 635, 437, 244], "900 K": [889, 691, 492, 297]}, "c": {"300 K": [668, 470, 276, 112], "600 K": [771, 573, 376, 190], "900 K": [830, 632, 434, 242]}}, "conductivity_over_relaxation_time_1e18_per_ohm_m_s": {"300 K": [0.0074, 0.074, 0.72, 6.3], "600 K": [0.0058, 0.058, 0.57, 5.4], "900 K": [0.0046, 0.046, 0.46, 4.4]}, "conductivity_over_relaxation_time_by_axis_1e18_per_ohm_m_s": {"a": {"300 K": [0.004, 0.04, 0.4, 4.1], "600 K": [0.004, 0.04, 0.4, 4.0], "900 K": [0.0037, 0.037, 0.37, 3.7]}, "b": {"300 K": [0.0047, 0.047, 0.48, 5.4], "600 K": [0.005, 0.05, 0.5, 5.1], "900 K": [0.0045, 0.045, 0.45, 4.4]}, "c": {"300 K": [0.013, 0.13, 1.3, 9.6], "600 K": [0.0083, 0.083, 0.81, 7.1], "900 K": [0.0056, 0.056, 0.55, 5.1]}}, "fermi_level_below_the_valence_band_top_eV": {"300 K": [-0.14, -0.08, -0.02, 0.06], "600 K": [-0.35, -0.23, -0.11, 0.02], "900 K": [-0.59, -0.42, -0.24, -0.05]}, "conductivity_mass_in_electron_masses": {"300 K": [3.8, 3.8, 3.9, 4.4], "600 K": [4.9, 4.9, 4.9, 5.2], "900 K": [6.1, 6.1, 6.1, 6.4]}, "seebeck_mass_in_electron_masses": {"300 K": [4.7, 4.7, 4.8, 5.4], "600 K": [5.6, 5.6, 5.6, 5.8], "900 K": [6.0, 6.1, 6.1, 6.2]}, "highest_power_factor_over_relaxation_time_1e10_W_per_m_K2_s": {"300 K": 12, "600 K": 27, "900 K": 34}, "doping_at_that_power_factor_per_cm3": {"300 K": 1e+21, "600 K": 1e+21, "900 K": 1e+21}, "seebeck_coefficient_at_that_power_factor_microvolt_per_K": {"300 K": 137, "600 K": 222, "900 K": 279}, "gap_of_these_bands_eV": 6.26}, "structure": {"origin_choice": 2, "cell": {"a": 4.149, "b": 5.262, "c": 4.642}, "sites": [["La", "2a", 0.25, 0.25, 0.224], ["F", "2b", 0.25, 0.75, 0.116], ["F", "4e", 0.25, 0.0031, 0.6715]], "relaxed_in": "r²SCAN", "starting_structure": "a calculated one from the Materials Project"}, "ground_state": {"method": "r²SCAN", "program": "dft", "energy_above_hull_meV_per_atom": 95, "magnetic_order": "none"}, "notes_on_the_results": {"notes": ["The bands have a gap of 6.26 eV, against a gap of 6.27 eV without spin–orbit coupling. r²SCAN puts empty f bands too low and filled ones too high, so these results would be unreliable if the narrow f bands of La lay near a band edge, which this calculation doesn't tell.", "Within 0.3 eV of their top, the valence bands have maxima at Γ (one valley), at Γ (one valley, 0.12 eV lower), at the zone-boundary point k = (0, 0, 0.5) (one valley, 0.25 eV lower), at the zone-boundary point k = (0.5, 0, 0) (one valley, 0.26 eV lower) and further off at other points. Here k is in the reciprocal axes of the conventional cell. Valleys with a barrier of under 15 meV between them count as one.", "The highest power factor is sought among the dopings of 10¹⁷ to 10²¹ per cm³ that give the coefficient the carriers' own sign, and leave the Fermi level within 0.5 eV of the gap. At 300, 600 and 900 K it is still rising at one of those limits.", "The remaining notes are on the crystal's structure and ground state.", "The crystal lies 95 meV per atom above another structure of this formula, a measured one (COD 9017319) in space group P-3c1."]}, "run_times": {"this_property": ["r²SCAN+SOC single point with band energies, 2 runs (8 atoms, 96 k-points): 8 s (bands at 75 k-points) and 11 s (bands at 63 k-points) on 16 vCPUs (Intel Xeon).", "BoltzTraP2, band interpolation and Boltzmann transport (8 atoms, 17 bands, 110 irreducible k-points): 10 s on 4 vCPUs (AMD EPYC).", "BoltzTraP2, band interpolation and search for valleys (8 atoms, 17 bands, 110 irreducible k-points): 3 s on 4 vCPUs (AMD EPYC).", "Together these used 5.9 vCPU-minutes."]}}